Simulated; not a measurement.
{"formula": "Ta4Zn3", "space_group": "P6/mmm", "property": "orbital make-up of the electronic states", "method": {"name": "r²SCAN, with Löwdin's projections of the states", "program": "our DFT code", "known_error": "In our tests on 61 crystals, our DFT code and VASP agreed within 0.05 eV on a centre and 1 point on a share nine times in ten, but another choice of orbitals often changes a share by 10 to 60% of itself, and typically moves a centre by 0.1 eV, or by 0.3 for an early metal's d and 0.7 for a metal's p."}, "notes": ["Our DFT code projects the states on free atoms' orbitals, made orthogonal by Löwdin's method, and our own script averages over energy, so counts and shares are approximate.", "A shell's centre is the mean energy of the middle 80% of its filled states, over all its element's atoms, and its marks are the means around their 10% and 90% points. Its count includes its share of the bonds, so a formally empty shell has one too.", "In our tests against measurement (in arXiv:1505.05245 and arXiv:2007.11150), r²SCAN put the d states of Zn and Cd 1.6 to 3.2 eV too high.", "Energies are from the Fermi level, and states are counted down to −17 eV. A shell may have gaps between its marks, so its centre is a mean and needn't be a level. Weight in a distant band can pull a mark far out, and the centre too.", "Densities of states are of both spins, and are converged to about 5%, except beside narrow peaks and in dips. Those at the Fermi level are averaged over about 0.1 eV, so beside a steep edge they take in its tail.", "The rest of the states lies in shells that aren't named, such as most elements' outer s, or in no orbital, as between the atoms. Most metals' empty p shells aren't projected on, so their neighbours' counts and shares take in part of that weight.", "These states are calculated without spin–orbit coupling, which would split Ta 5d."], "values": {"filled_shells": {"Ta 5d": {"electrons_per_atom": 4.3, "centre_eV": -2.11, "lower_mark_eV": -4.9, "upper_mark_eV": -0.6}, "Zn 3d": {"electrons_per_atom": 9.9, "centre_eV": -7.42, "lower_mark_eV": -8.0, "upper_mark_eV": -6.9}}, "states_at_the_fermi_level_per_eV_per_atom": 0.37, "mean_states_per_eV_per_atom_in_ranges_from_the_fermi_level": {"−1.5 to 0 eV": 0.76, "−0.3 to 0 eV": 0.4, "0 to 0.3 eV": 0.42, "0 to 1.5 eV": 0.59}, "shares_at_the_fermi_level_percent": {"Ta 5d": 84, "Zn 3d": 2, "the rest": 14}, "states_at_the_fermi_level_per_eV_per_atom_of_its_element": {"Ta 5d": 0.54, "Zn 3d": 0.015}}, "structure": {"cell": {"a": 5.019, "c": 5.1}, "sites": [["Ta", "2c", "1/3", "2/3", 0], ["Ta", "2e", 0, 0, 0.2392], ["Zn", "3g", 0.5, 0, 0.5]], "relaxed_in": "r²SCAN", "starting_structure": "a calculated one, made by putting other elements into a structure from the Materials Project or the Crystallography Open Database and relaxing it with the learned potential PET-OMat"}, "ground_state": {"method": "r²SCAN", "program": "our DFT code", "energy_above_hull_meV_per_atom": 0, "magnetic_order": "none"}, "notes_on_the_results": {"notes": ["Within 1.5 eV of the Fermi level the density of states, per eV and atom and averaged over about 0.1 eV, is highest (1.18) at −1.40 eV. It stays above half of that from −2.38 to −0.48 eV, which reaches beyond those 1.5 eV. Within 1.5 eV of the Fermi level it is lowest (0.35) at +0.05 eV."]}, "run_times": {"this_property": ["Our DFT code, r²SCAN single point with density of states (7 atoms, 448 k-points, 2,925-point k-mesh for the density of states): 35 s on 4 vCPUs (AMD EPYC)."]}}